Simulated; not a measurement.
{"property": "adsorption energy", "adsorbate": "NH3", "adsorbate_name": "ammonia", "adsorbate_formula": "H3N", "surface": "amorphous SiO₂ with 4.1 OH per nm²", "series": ["Adsorption of the hydrides of C, N, O and F on amorphous SiO₂ with 4.1 OH per nm², changing the element", "Adsorption of the hydrides of group 15 on amorphous SiO₂ with 4.1 OH per nm², changing the element", "Adsorption of ammonia and the methylamines on amorphous SiO₂ with 4.1 OH per nm², changing the number of methyl groups", "Adsorption of ammonia and the primary amines, RNH2, on amorphous SiO₂ with 4.1 OH per nm², changing the group R", "Adsorption of NHx on amorphous SiO₂ with 4.1 OH per nm², changing the number of H", "Adsorption of NH3 on hydroxylated amorphous oxides, changing the oxide", "Adsorption of NH3 on hydroxylated SiO₂, changing its form and face", "Adsorption of NH3 on the metals, nitrides and oxides that meet in selective deposition, changing the surface", "Adsorption of NH3 on amorphous SiO₂, changing how the surface is ended"], "definition": "The energy of the slab with one adsorbate, less those of the relaxed clean slab and the free adsorbate, so that a negative one means binding. It has no zero-point, thermal or spin–orbit term.", "method": "Plane-wave PAW DFT, with a dipole correction and Gaussian smearing of 0.01 eV, extrapolated to none. r²SCAN+rVV10 relaxed the slabs at a cutoff of 570 eV with the Γ point. rev-vdW-DF2, RPBE-D3, HSE06-D3 and ωB97M-V are self-consistent single points on those structures, at 510 eV (570 for ωB97M-V). D3 is the dftd3 library's, with zero damping for RPBE and Becke–Johnson damping for HSE06. The free adsorbate is in a box, at Γ. The DFT code's cutoffs are the middle of a smooth edge, and its single points have its search for lower electronic states. The slab's runs have no spin, and that with the adsorbate was tested for a magnetic state.", "slab": "The slab was cut from a glass that the learned potential PET-MAD-S 1.6 quenched from the melt, and that r²SCAN+rVV10 relaxed to zero stress. Its lower part is held, and the cut bonds there are capped with H or OH. That potential chose which silanols to condense, and annealed the top, and r²SCAN+rVV10 then chose among several forms. Its cell has 60 O, 29 Si and 12 H, and one adsorbate on one side, which is 0.69 per nm².", "search": "The learned potential PET-MAD with D3 and another learned potential proposed poses from 208 starts and 72 further moves. DFT took a few steps in 10 trials, and went on to relax 4. The search was for the whole molecule, and didn't look for its reactions, whose products may lie much lower. Starts were put in contact, so a barrier may lie between the gas and a structure here.", "known_errors": "Against 14 measured energies of small molecules on hydroxylated silica, r²SCAN+rVV10 failed our check. It missed them by 0.51 eV on average (95% of their mean), mostly binding too strongly, and changes between like cases by 0.30 eV (326%). The other methods' errors in the energies were 83% in rev-vdW-DF2, 78% in RPBE-D3, 101% in HSE06-D3 and 93% in ωB97M-V. All but one of those cases set a powder against the best site of a small patch of glass, which has deep hollows and strained Si. They leave out additions across a Si–O bond, by a rule made after the first results. On quartz, the one crystal, r²SCAN+rVV10's error was 5%. In 76 adsorptions of molecules on silicon and, less often, its oxide and nitride, mostly weak ones, the mean differences from our values corrected to CCSD(T) were 8% (0.05 eV) for r²SCAN+rVV10, 10% for rev-vdW-DF2, 12% for ωB97M-V, 15% for RPBE-D3 and 17% for HSE06-D3. In 70 random cases, two searches that were at least as thorough as this one differed by over 0.05 eV in five (by up to 1.2 eV, or about 50%), and in a sixth only one of them found a minimum with the molecule whole. So a lower structure is missed in a few per cent or more. In 25 cases, 1.3 to 2 times the area moved the energy by 0.02 eV on average (1%), and 0.19 at most. In 27 cases on nine crystalline faces, a slab half as thick again moved it by 0.01 eV on average (1%) and 0.08 at most, but on rutile TiO₂(110) the thickness moved it by up to 0.3 eV (12%). ", "notes": ["This is one patch of 1.5 nm² of one glass, whose sites differ from each other and from other patches'. It has strained small rings, and hollows about 5 Å deep.", "The energies here count from a higher, metastable form."], "adsorption_energy_eV": {"r²SCAN+rVV10": -0.9, "rev-vdW-DF2": -0.89, "RPBE-D3": -0.86, "HSE06-D3": -0.9, "ωB97M-V": -0.81}, "agreement": "The 5 functionals agree on the sign. They span 0.09 eV, or 10% of r²SCAN+rVV10's value.", "log10_of_the_desorption_rate_per_s": {"about": "Only an estimate, which takes the binding energy for the barrier. Its prefactor of 1e15 per second is assumed, and could be off by two or three powers of ten. Each 0.1 eV of error in the energy is about another, and r²SCAN+rVV10 mostly binds too strongly, so the true rate is probably higher, and may lie outside the range. A reaction may come first.", "150 °C": {"r²SCAN+rVV10": 4, "range_over_the_functionals": [4, 5]}, "300 °C": {"r²SCAN+rVV10": 7, "range_over_the_functionals": [7, 8]}}, "in_r²SCAN+rVV10": {"geometry": {"about": "A bond here is a distance within 0.4 Å of the sum of two covalent radii, or 0.3 Å with H.", "binding": "No atom of it is within bonding distance of the surface. It donates 1 hydrogen bond and accepts 1 hydrogen bond.", "hydrogen_bonds_ang": [{"surface O–H···N": 1.58}, {"adsorbate N–H···O": 2.1}], "height_of_its_lowest_N_over_the_outermost_O_ang": -0.47, "its_most_changed_bonds_free_and_adsorbed_ang": {"N–H": [[1.013, 1.018], [1.013, 1.015], [1.013, 1.013]]}, "largest_move_in_the_slab_but_for_H_ang": {"O": 0.1}, "shortest_distance_to_its_periodic_images_ang": 11.03}, "parts_of_the_energy_eV": {"straining_the_slab": 0.19, "straining_the_adsorbate": 0.0, "joining_the_two_in_those_shapes": -1.09}, "rVV10's_term_within_the_whole_eV": -0.11, "bader_charges_e": {"net_on_the_adsorbate's_atoms": 0.09, "at_its_closest_bonds_before_and_after": {"surface H (which had bonds to 1 O)": [0.62, 0.64], "adsorbate N (which had bonds to 3 H)": [-1.05, -1.11], "adsorbate H (which had bonds to 1 N)": [0.35, 0.43], "surface O (which had bonds to 1 H and 1 Si)": [-1.44, -1.44]}}, "dipole_of_the_free_adsorbate_debye": 1.5, "shift_of_the_vacuum_level_on_adsorption_eV": -0.04, "vibrations": {"about": "Harmonic and unscaled. The slab is fixed. Modes against the surface are rough, and those under 100 cm⁻¹ aren't listed.", "free_per_cm": [3594, 3594, 3467, 1668, 1667, 1039], "adsorbed_per_cm": [3578, 3539, 3427, 1675, 1660, 1185, 548, 492, 256, 189, 143, 111], "change_of_zero_point_energy_on_adsorption_eV": 0.11}, "other_relaxed_structures": [{"binding": "No atom of it is within bonding distance of the surface. It accepts 1 hydrogen bond.", "energy_from_the_same_zero_eV": -0.68}], "structure": {"about": "In Å, from the slab's nearest atom, with z along the outward normal.", "cell_ang": [[12.048, 0.0, 0.0], [-0.184, 12.041, 0.0], [0.0, 0.0, 28.0]], "adsorbate": ["N 1.12 -1.11 -0.06", "H 1.69 -1.06 -0.90", "H 1.75 -1.07 0.73", "H 0.67 -2.02 -0.05"], "nearest_atoms_of_the_slab": ["H 0.00 0.00 0.00", "O -0.61 -3.68 -0.04", "O 1.85 -0.03 -3.11", "O -0.76 0.71 0.02", "H -0.70 -4.27 0.72", "O -1.14 -2.77 -2.37", "O 2.11 -2.68 -3.55", "Si -1.58 -3.91 -1.32", "Si 1.46 -1.28 -4.11", "Si 1.34 1.53 -3.03", "O -0.18 1.57 -2.45", "Si -0.70 2.00 -0.94", "O -0.15 -1.31 -4.23", "O 2.13 2.57 -2.06"]}}, "orbital_levels_from_the_vacuum_eV": {"about": "A thin slab's edges differ from a thick crystal's, and may be those of either face. An empty level within 1.2 eV of the vacuum is left out.", "r²SCAN+rVV10": {"clean_slab_over_the_whole_zone": {"highest_filled": -8.15, "lowest_empty": -1.94}, "free_adsorbate": {"highest_filled": -6.49}, "with_the_adsorbate_on_the_mesh": {"highest_filled": -7.94, "lowest_empty": -1.89, "shares_of_those_on_the_adsorbate": [0.59, 0.04]}}, "HSE06": {"clean_slab_over_the_whole_zone": {"highest_filled": -9.09, "lowest_empty": -1.75}, "free_adsorbate": {"highest_filled": -7.36}, "with_the_adsorbate_on_the_mesh": {"highest_filled": -8.76, "lowest_empty": -1.69, "shares_of_those_on_the_adsorbate": [0.63, 0.06]}}}, "runs_below": "They are those on the slab with its adsorbate, and any that ran out of memory. The references' had like inputs, and are left out with their warnings. The first steps were stopped after six on purpose, which the DFT code can call a failure.", "run_times": ["relaxations with a learned potential, and not DFT, 2 runs (105 atoms): 2 to 28 s each on one shared H100.", "anneals by molecular dynamics, and relaxations with a learned potential, and not DFT (105 atoms): 33 s on one shared H100.", "search for poses with the learned potential PET-MAD-S 1.6.0 and D3 (105 atoms): 1,009 s on 16 vCPUs (AMD EPYC).", "r²SCAN+rVV10 first steps from several poses in the DFT code, 3 runs (105 atoms): 117 to 181 s each on 8 vCPUs (AMD EPYC).", "r²SCAN+rVV10 relaxation, 3 runs (105 atoms): 19 to 85 s each on 8 vCPUs (AMD EPYC).", "r²SCAN+rVV10 forces at displaced structures, for vibrations, in the DFT code (105 atoms): 426 s on 8 vCPUs (AMD EPYC).", "r²SCAN+rVV10 single point, 2 runs (105 atoms): 67 to 102 s each on 8 vCPUs (AMD EPYC).", "rev-vdW-DF2 and RPBE single points (105 atoms): 22 s on 8 vCPUs (AMD EPYC).", "HSE06 single point (105 atoms): 16 s on one H200.", "ωB97M-V single point (105 atoms): 18 s on one H200."]}